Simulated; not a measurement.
{"material": "amorphous SiO₂/largely crystalline HfO₂ with an oxide layer of 75% Li and 25% Ca", "family": "dipole layers between amorphous silica and largely crystalline hafnia", "design": {"dopant": "Li", "codopant": "Ca", "share": 25}, "added_cations_1e14_per_cm2": {"Ca": 1.81, "Li": 5.44}, "method": "Learned potentials made this structure. NEP89 quenched the two films, and PET-MAD relaxed them, and then, with every mass set to 25 u, melted the middle of the stack at 5000 K, held it at 3200 K for 4.5 ps, cooled it to 1400 K in 9 ps and then to 100 K, and relaxed it. r²SCAN at 500 eV (PAW, Γ point, dipole correction) then relaxed it for up to 12 steps, towards 0.12 eV/Å. Atoms tagged 0 stayed where the potentials put them, and those tagged 2 moved as one body. The undoped stacks' and crystalline oxides' values were calculated beforehand in the DFT code, with the same PAW files. A threshold shift is the vacuum step of a blank, which is the same stack with a layer of HfO₂, less this stack's.", "check_against_measurements": "This method missed its check: for six elements, differences between mean shifts were 0.32 V off, where 0.25 was allowed and predicting no change gives 0.44. That supports a large change's direction, and not its size. The other quantities are unchecked. No measured shift was compared for Ca. No measured shift was compared for Li.", "limits": "There is no silicon channel, gate metal or fixed charge, and the layer was put at the interface by hand. The potentials have no explicit long-range electrostatics. PET-MAD's energies favour large dipoles more than r²SCAN's do, so it probably exaggerates differences between layers. The slab's free faces can set its gap. The melt's height is fixed by an assumed volume for each oxide, which the added thickness mostly repeats.", "note": "This is one small glass. Its step scatters from glass to glass by 0.6 to 1.2 V, depending on the layer, so only the mean of many is a prediction. A state's shares are as the DFT code divides it among the atoms, and another division would give other shares.", "zero_of_the_shifts": "The blank only adds HfO₂ to HfO₂, which should shift nothing, yet its vacuum step lies 0.26 ± 0.05 V from that of the stack with no layer, for an unknown cause. So the zero of these shifts is unsure by about that much, and those from the blank were mostly more negative than the measured ones.", "threshold_shift_of_all_cells_V": {"mean": -0.872, "standard_error": 0.086, "cells": 127, "mean_from_the_stack_with_no_layer": -0.613}, "r2SCAN": {"vacuum_step_hafnia_less_silica_eV": -0.928, "slab_gap_eV": 3.782, "highest_filled_state_shares": {"Si": 0.03, "O": 0.93, "Hf": 0.0, "Li": 0.03, "Ca": 0.01}, "lowest_empty_state_shares": {"Si": 0.0, "O": 0.41, "Hf": 0.59, "Li": 0.0, "Ca": 0.0}, "threshold_shift_V": -0.599, "largest_force_left_eV_per_angstrom": 0.083, "dopants": {"Ca": {"effective_coordination_number": 5.15, "oxygen_bond_angstrom": 2.398, "share_of_its_oxygens_on_Si": 0.55, "share_of_its_oxygens_on_Hf": 0.73}, "Li": {"effective_coordination_number": 2.95, "oxygen_bond_angstrom": 1.948, "share_of_its_oxygens_on_Si": 0.8, "share_of_its_oxygens_on_Hf": 0.4}}, "Si_O_Si_bridges": 42, "oxygens_on_one_Si": 12, "O_O_bonds": 0}, "structure_from_the_learned_potentials": {"cell_angstrom": [10.5, 10.5, 28.0], "elements": "Si Si O O Si O Si O Si Si O O O O O O Si O O Si O O Si O O O O O Si O O O O Si O O Si Si O O Si O Si Si O O Si Si O O O O O O Si O O O O O O O Si O O Si O Si Si O O Si O O O Hf Hf O Hf Hf O Hf Hf O O O O O O Hf O O O O O O O O O Hf Hf O O O Hf Hf O O O Hf O O O O Hf O Hf O O Hf Hf O Hf Hf Hf Hf O O O O O Hf O Hf O O O O O Hf O O O Hf Li Ca O O Ca Li O Li Li O Li Li O", "tags": "1010111100011110001000011011000000011001111000111010100111000110000100011122122211121221221112212221211211121222212111221211212111222211212111221111111111111", "positions_angstrom": [[0.97, 2.992, 12.002], [3.743, 7.962, 6.31], [4.085, 3.884, 14.574], [6.683, 7.696, 8.205], [8.959, 8.027, 12.237], [1.187, 7.679, 9.725], [8.063, 9.804, 14.456], [2.733, 5.64, 9.393], [7.82, 4.75, 7.363], [2.595, 2.684, 7.639], [5.491, 1.182, 6.476], [1.99, 1.907, 15.413], [9.456, 6.533, 12.32], [5.921, 9.71, 10.47], [3.655, 0.907, 16.901], [7.615, 5.301, 8.881], [2.109, 6.927, 8.619], [10.08, 1.79, 8.476], [5.986, 6.944, 10.548], [6.416, 6.373, 9.089], [4.412, 10.348, 8.438], [3.906, 3.559, 7.959], [4.159, 0.345, 6.902], [7.884, 0.691, 13.601], [4.801, 8.546, 12.534], [9.396, 4.462, 7.2], [5.286, 2.66, 12.516], [4.315, 1.222, 10.721], [6.806, 7.455, 6.593], [1.114, 6.364, 7.487], [6.284, 1.548, 8.973], [2.072, 2.208, 9.076], [2.573, 7.153, 5.458], [4.028, 4.717, 9.08], [5.128, 5.672, 8.427], [0.493, 1.674, 11.087], [10.463, 8.777, 9.536], [6.64, 1.864, 7.407], [7.368, 5.939, 6.338], [2.649, 2.89, 11.96], [3.128, 0.774, 15.354], [9.192, 8.841, 13.687], [7.911, 2.254, 14.143], [9.496, 8.738, 6.665], [3.752, 9.564, 6.01], [1.523, 3.654, 6.966], [4.944, 2.694, 14.112], [0.731, 1.339, 9.54], [4.511, 3.971, 10.418], [0.493, 5.216, 5.27], [7.377, 8.333, 12.14], [6.892, 3.44, 7.13], [0.388, 4.312, 11.353], [9.544, 8.254, 8.226], [1.056, 6.641, 5.895], [9.637, 8.772, 10.918], [0.731, 10.201, 9.345], [6.406, 2.506, 14.888], [3.296, 7.754, 7.874], [2.926, 1.389, 6.749], [8.011, 1.134, 7.01], [0.566, 2.86, 13.548], [4.127, 2.733, 11.38], [10.473, 7.84, 5.713], [5.292, 7.533, 5.977], [9.605, 1.288, 6.982], [10.063, 10.273, 6.6], [5.282, 0.447, 9.655], [0.107, 3.94, 6.262], [7.954, 8.522, 6.123], [10.096, 2.412, 5.873], [5.942, 8.349, 11.422], [3.415, 9.382, 18.627], [8.773, 9.942, 15.922], [2.039, 4.071, 20.913], [8.759, 0.57, 22.295], [7.183, 2.55, 17.025], [4.757, 7.576, 20.72], [3.512, 0.572, 22.304], [6.173, 2.322, 21.194], [5.821, 7.506, 16.996], [1.941, 9.199, 17.283], [1.969, 2.369, 17.49], [10.01, 4.074, 20.709], [0.621, 2.32, 19.113], [10.008, 0.573, 20.713], [4.808, 2.326, 22.671], [5.932, 9.299, 18.975], [4.758, 0.576, 20.717], [0.926, 5.822, 21.195], [3.389, 5.867, 18.805], [6.652, 9.132, 14.959], [8.684, 2.17, 18.369], [10.007, 7.574, 20.71], [2.038, 7.574, 20.914], [6.373, 0.617, 17.138], [10.056, 2.325, 22.669], [7.616, 9.323, 22.718], [7.615, 5.818, 22.724], [7.169, 9.186, 17.113], [6.173, 9.322, 21.197], [2.692, 9.709, 15.289], [5.902, 4.179, 17.15], [2.365, 2.323, 22.73], [9.767, 7.558, 18.585], [9.902, 0.524, 18.638], [1.347, 5.542, 15.246], [2.366, 9.323, 22.729], [8.656, 9.415, 18.56], [3.51, 7.572, 22.306], [7.288, 0.572, 20.903], [4.758, 4.08, 20.719], [2.038, 0.572, 20.916], [3.42, 2.291, 18.938], [0.925, 2.322, 21.198], [5.97, 2.364, 18.996], [7.154, 5.857, 17.549], [5.882, 5.886, 19.106], [10.057, 9.319, 22.669], [8.762, 7.569, 22.296], [9.74, 4.069, 18.567], [7.614, 2.32, 22.718], [4.81, 0.639, 18.59], [4.457, 7.559, 18.567], [0.924, 9.322, 21.198], [1.872, 5.777, 17.074], [7.288, 4.072, 20.904], [0.556, 7.731, 16.989], [8.307, 3.482, 13.249], [4.27, 1.115, 14.243], [7.284, 7.57, 20.911], [3.51, 4.072, 22.305], [10.057, 5.82, 22.666], [8.761, 4.07, 22.294], [0.599, 5.822, 18.864], [3.138, 7.494, 16.847], [4.808, 5.823, 22.681], [0.84, 0.497, 17.233], [2.365, 5.823, 22.725], [4.457, 4.1, 18.619], [0.523, 3.847, 17.071], [8.582, 5.844, 18.983], [4.81, 9.325, 22.675], [6.171, 5.82, 21.202], [0.19, 1.557, 14.873], [4.544, 8.137, 14.807], [0.67, 9.238, 19.08], [8.764, 2.222, 15.537], [9.944, 4.35, 14.862], [4.68, 0.039, 12.541], [8.399, 7.406, 16.951], [0.53, 6.074, 11.334], [2.278, 3.852, 14.567], [3.044, 4.063, 17.13], [9.07, 4.615, 11.94], [9.772, 8.168, 15.59], [8.403, 4.366, 16.941]]}, "structure_after_r2SCAN": {"cell_angstrom": [10.5, 10.5, 28.0], "elements": "Si Si O O Si O Si O Si Si O O O O O O Si O O Si O O Si O O O O O Si O O O O Si O O Si Si O O Si O Si Si O O Si Si O O O O O O Si O O O O O O O Si O O Si O Si Si O O Si O O O Hf Hf O Hf Hf O Hf Hf O O O O O O Hf O O O O O O O O O Hf Hf O O O Hf Hf O O O Hf O O O O Hf O Hf O O Hf Hf O Hf Hf Hf Hf O O O O O Hf O Hf O O O O O Hf O O O Hf Li Ca O O Ca Li O Li Li O Li Li O", "tags": "1010111100011110001000011011000000011001111000111010100111000110000100011122122211121221221112212221211211121222212111221211212111222211212111221111111111111", "positions_angstrom": [[1.162, 2.96, 11.994], [3.743, 7.962, 6.31], [4.501, 3.911, 14.468], [6.683, 7.696, 8.205], [9.112, 8.013, 12.164], [1.213, 7.704, 9.714], [8.456, 9.891, 14.358], [2.737, 5.645, 9.398], [7.82, 4.75, 7.363], [2.595, 2.684, 7.639], [5.491, 1.182, 6.476], [2.433, 1.981, 15.295], [9.675, 6.542, 12.197], [6.037, 9.674, 10.408], [4.187, 1.076, 16.747], [7.615, 5.301, 8.881], [2.109, 6.927, 8.619], [10.08, 1.79, 8.476], [6.019, 6.933, 10.553], [6.416, 6.373, 9.089], [4.412, 10.348, 8.438], [3.906, 3.559, 7.959], [4.159, 0.345, 6.902], [8.321, 0.752, 13.464], [4.968, 8.578, 12.534], [9.396, 4.462, 7.2], [5.583, 2.732, 12.355], [4.411, 1.175, 10.748], [6.806, 7.455, 6.593], [1.114, 6.364, 7.487], [6.284, 1.548, 8.973], [2.072, 2.208, 9.076], [2.573, 7.153, 5.458], [4.028, 4.717, 9.08], [5.128, 5.672, 8.427], [0.582, 1.667, 11.09], [10.494, 8.801, 9.496], [6.64, 1.864, 7.407], [7.368, 5.939, 6.338], [2.837, 2.806, 11.996], [3.582, 0.864, 15.247], [9.45, 8.821, 13.57], [8.313, 2.307, 14.018], [9.496, 8.738, 6.665], [3.752, 9.564, 6.01], [1.523, 3.654, 6.966], [5.353, 2.729, 13.97], [0.747, 1.34, 9.533], [4.554, 3.97, 10.389], [0.493, 5.216, 5.27], [7.519, 8.256, 12.104], [6.892, 3.44, 7.13], [0.653, 4.308, 11.34], [9.544, 8.254, 8.226], [1.056, 6.641, 5.895], [9.68, 8.848, 10.865], [0.776, 10.212, 9.288], [6.802, 2.516, 14.747], [3.296, 7.754, 7.874], [2.926, 1.389, 6.749], [8.011, 1.134, 7.01], [0.801, 2.833, 13.543], [4.301, 2.714, 11.362], [10.473, 7.84, 5.713], [5.292, 7.533, 5.977], [9.605, 1.288, 6.982], [10.063, 10.273, 6.6], [5.334, 0.406, 9.644], [0.107, 3.94, 6.262], [7.954, 8.522, 6.123], [10.096, 2.412, 5.873], [6.076, 8.344, 11.407], [3.936, 9.489, 18.446], [9.245, 10.021, 15.781], [2.565, 4.154, 20.779], [9.284, 0.653, 22.161], [7.654, 2.625, 16.91], [5.283, 7.659, 20.585], [4.037, 0.655, 22.17], [6.698, 2.405, 21.06], [6.299, 7.579, 16.879], [2.404, 9.26, 17.162], [2.477, 2.462, 17.365], [10.535, 4.157, 20.574], [1.133, 2.403, 18.982], [10.534, 0.656, 20.578], [5.334, 2.408, 22.537], [6.444, 9.371, 18.852], [5.283, 0.659, 20.582], [1.451, 5.905, 21.06], [3.888, 5.952, 18.694], [7.052, 9.258, 14.905], [9.189, 2.247, 18.227], [10.532, 7.656, 20.575], [2.564, 7.657, 20.78], [6.872, 0.699, 17.044], [10.582, 2.408, 22.535], [8.142, 9.406, 22.584], [8.141, 5.901, 22.589], [7.644, 9.266, 17.014], [6.698, 9.405, 21.062], [3.154, 9.798, 15.221], [6.391, 4.265, 17.015], [2.891, 2.406, 22.596], [10.26, 7.634, 18.457], [10.401, 0.612, 18.516], [1.786, 5.599, 15.102], [2.892, 9.406, 22.595], [9.171, 9.498, 18.423], [4.036, 7.655, 22.172], [7.813, 0.655, 20.769], [5.284, 4.163, 20.585], [2.563, 0.655, 20.782], [3.926, 2.37, 18.823], [1.451, 2.405, 21.064], [6.479, 2.461, 18.867], [7.65, 5.936, 17.423], [6.386, 5.968, 18.978], [10.583, 9.402, 22.535], [9.287, 7.652, 22.161], [10.241, 4.144, 18.438], [8.14, 2.403, 22.584], [5.302, 0.73, 18.457], [4.948, 7.634, 18.45], [1.45, 9.404, 21.063], [2.341, 5.841, 16.92], [7.814, 4.155, 20.77], [1.02, 7.805, 16.846], [8.639, 3.566, 13.145], [4.67, 1.156, 14.078], [7.81, 7.653, 20.777], [4.036, 4.155, 22.171], [10.582, 5.903, 22.532], [9.286, 4.153, 22.16], [1.099, 5.897, 18.722], [3.609, 7.557, 16.731], [5.333, 5.906, 22.546], [1.32, 0.574, 17.1], [2.89, 5.906, 22.591], [4.958, 4.189, 18.494], [1.008, 3.912, 16.937], [9.078, 5.923, 18.857], [5.335, 9.408, 22.541], [6.696, 5.903, 21.068], [0.567, 1.592, 14.932], [4.968, 8.178, 14.793], [1.186, 9.31, 18.95], [9.161, 2.284, 15.418], [10.326, 4.427, 14.774], [4.674, -0.021, 12.468], [8.879, 7.488, 16.826], [0.787, 6.08, 11.31], [2.682, 3.881, 14.402], [3.535, 4.155, 17.02], [9.306, 4.658, 11.808], [10.182, 8.238, 15.48], [8.899, 4.446, 16.817]]}, "run_times": ["melt and quench of 2 cells with the learned potential PET-MAD, 64 runs (157 atoms): 1,968 to 5,883 s each on 4 vCPUs (AMD EPYC, Intel Xeon).", "r²SCAN relaxation, 127 runs (157 atoms): 94 to 970 s each on 16 vCPUs (AMD EPYC, Intel Xeon).", "HSE06 single point, 4 runs (157 atoms): 369 to 795 s each on 16 vCPUs (AMD EPYC, Intel Xeon)."]}